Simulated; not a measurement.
{"formula": "CuRuO3F", "space_group": "P-1", "property": "effective masses", "method": {"name": "r²SCAN without spin–orbit coupling or phonons, as the bare bands' conductivity masses, averaged over each edge's carriers at 300 K", "program": "The DFT code and BoltzTraP2 26.3.1", "known_error": "We have no test on magnets or on bands as narrow as its holes', whose masses depend strongly on the functional, and whose real carriers often hop as small polarons."}, "notes": ["A carrier's mass is the harmonic mean over directions.", "The distance to the next band is the least at one k-point, among the states within 0.1 eV of the edge.", "The moments are held in their order, which a real crystal may have lost at 300 K. Another order, even of nearly the same energy, can halve or double a heavy mass.", "The remaining notes are on the crystal's structure and ground state.", "r²SCAN binds monovalent Cu in oxides too weakly against divalent Cu and the metal, by about 0.1 eV for each Cu atom in our test against measurement. So it makes Cu₂O unstable against CuO and Cu, though the real one is stable.", "r²SCAN can choose the wrong magnetic order, or give one to a crystal that really has none."], "caution": "Some of these results are doubtful; see the notes after them.", "structure": {"cell": {"a": 3.782, "b": 6.406, "c": 6.392, "alpha": 63.68, "beta": 85.61, "gamma": 81.61}, "sites": [["Cu", "2i", 0.2151, 0.3464, 0.2058], ["Ru", "2i", 0.2438, 0.1631, 0.7926], ["O", "2i", 0.189, 0.4054, 0.886], ["O", "2i", 0.2446, 0.9108, 0.146], ["O", "2i", 0.2664, 0.3514, 0.489], ["F", "2i", 0.3354, 0.8726, 0.7289]], "relaxed_in": "r²SCAN", "starting_structure": "a calculated one from the Open Quantum Materials Database"}, "values": {"electron_mass_mₑ": 1.4, "electron_masses_by_direction_mₑ": {"at 2° from a": 0.62, "at 15° from [011]": 2.7, "at 20° from the normal to the ab plane": 5.4}, "electron_density_of_states_mass_mₑ": 1.9, "effective_density_of_conduction_states_at_300_K_per_cm3": 6.7e+19, "distance_to_the_next_conduction_band_of_its_spin_eV": 0.22, "hole_mass_mₑ": 3.3, "hole_masses_by_direction_mₑ": {"at 22° from [1−11]": 2.1, "at 23° from [10−1]": 3.4, "at 17° from [110]": 6.9}, "hole_density_of_states_mass_mₑ": 6.3, "effective_density_of_valence_states_at_300_K_per_cm3": 4e+20, "distance_to_the_next_valence_band_of_its_spin_eV": 0.0}, "ground_state": {"method": "r²SCAN", "program": "dft", "energy_above_hull_meV_per_atom": 83, "magnetic_order": "antiferromagnetic"}, "notes_on_the_results": {"notes": ["The gap of these bands, 0.48 eV, is well under HSE06's, 1.95, but HSE06 can overstate the gaps of such compounds, so either may be the nearer.", "The magnetic cell is twice as large as the crystal's primitive cell. That folds the bands, so the next band can be the same one, brought from another wavevector.", "The remaining notes are on the crystal's structure and ground state.", "Without a U, the gap in r²SCAN of a compound with moments on an open d shell can be several times too narrow.", "The ground state leaves out spin–orbit coupling, which is strong on Ru, and can change or remove the moments, and with them the order and any gap."]}, "run_times": {"this_property": ["r²SCAN single point with band energies, 6 runs (24 atoms, 180 k-points, spin-polarised): from 24 s (bands at 1 k-point) to 1.9 min (bands at 320 k-points) on 16 vCPUs (AMD EPYC), summing to 6.6 min.", "BoltzTraP2, band interpolation and Boltzmann transport (24 atoms, 18 bands, 642 irreducible k-points): 22 s on 4 vCPUs (Intel Xeon).", "Together these used 1.8 vCPU-hours."]}}